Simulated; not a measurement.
{"formula": "CoAsS", "space_group": "Pca2_1", "property": "electronic permittivity and Born charges", "method": {"name": "HSE06 perturbation theory, with the ions held, on the structure from r²SCAN", "program": "dft", "known_error": "In our tests of HSE06 on 19 crystals without moments, the electronic permittivity was typically 2% from the measured one, and at worst 35% too low."}, "notes": ["Those differ slightly, which adds to the error of any difference between the runs, and can by itself fail a check.", "The indices and the reflectance, at normal incidence, hold well below the gap and above the vibrations, and the polarisability is by Clausius and Mossotti's relation. A single permittivity is a mean over directions, and the single index and the reflectance follow from the mean electronic permittivity. The principal indices are listed lowest first, and the birefringence is their spread.", "Tensors have x along a and y in the plane of a and b, and a Born tensor is that of the atom at its site's listed position, with a row for each direction of the field.", "The structure's stability wasn't tested in HSE06.", "The remaining notes are on the crystal's structure and ground state.", "A real form can lie above another if it is made at high pressure or temperature. DFT can also misrank two forms, as r²SCAN puts rutile above anatase, and hcp Co above bcc.", "The gap in r²SCAN is typically 20 to 30% too narrow, by our tests."], "caution": "Some of these results are doubtful; see the notes after them.", "structure": {"cell": {"a": 5.561, "b": 5.567, "c": 5.556}, "sites": [["Co", "4a", 0.0051, 0.2408, 0], ["As", "4a", 0.1198, 0.6305, 0.1178], ["S", "4a", 0.1175, 0.1307, 0.3808]], "relaxed_in": "r²SCAN", "starting_structure": "a measured one from the Crystallography Open Database"}, "values": {"electronic_permittivity": 14.6, "refractive_index": 3.83, "principal_refractive_indices": [3.784, 3.833, 3.861], "birefringence": 0.077, "reflectance_below_the_gap": 0.343, "electronic_polarisability_Å3_per_formula_unit": 8.42, "electronic_permittivity_tensor": [[14.7, 0, 0], [0, 14.3, 0], [0, 0, 14.9]], "born_charges_e": [{"site": "Co", "mean": -2.09, "tensor": [[-2.1, -0.33, 0.47], [-0.49, -2.04, 0.38], [0.4, 0.6, -2.12]]}, {"site": "As", "mean": 2.25, "tensor": [[2.3, -0.04, 0.67], [-0.65, 2.01, -0.43], [0.19, -0.4, 2.43]]}, {"site": "S", "mean": -0.16, "tensor": [[-0.2, -0.23, -0.05], [-0.09, 0.03, -0.16], [-0.03, 0.32, -0.32]]}]}, "ground_state": {"method": "r²SCAN", "program": "dft", "energy_above_hull_meV_per_atom": 6, "magnetic_order": "none"}, "notes_on_the_results": {"notes": ["The field's k-mesh was a little too coarse. So HSE06's response is corrected by two thirds of the change that r²SCAN shows from that mesh to a converged one, since HSE06's electronic permittivity changed by about that share in our tests. Uncorrected, the mean electronic permittivity is 14.23.", "Where the gap without exact exchange is narrow or closed, as it is here, HSE06's electronic permittivity can be far off.", "The remaining notes are on the crystal's structure and ground state.", "The crystal lies 6 meV per atom above another structure of this formula, one from the Materials Project in space group Pmn2_1."]}, "run_times": {"this_property": ["HSE06 single point (12 atoms, 54 k-points): 71 s on 16 vCPUs (Intel Xeon).", "HSE06 DFPT permittivity and Born charges with their ground state (12 atoms, 54 k-points): 31 min on 16 vCPUs (Intel Xeon).", "r²SCAN DFPT permittivity and Born charges with their ground state (12 atoms, 54 k-points): 2.0 min on 16 vCPUs (AMD EPYC).", "r²SCAN DFPT permittivity and Born charges with their ground state (12 atoms, 128 k-points, further k-points of its own for the field's response): 37 s on 16 vCPUs (AMD EPYC).", "Together these used 9.2 vCPU-hours."]}}